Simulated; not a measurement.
{"formula": "Er2Cu2O5", "space_group": "Pna2_1", "property": "Bader charges", "method": {"name": "r²SCAN+U (U = 3 eV on Cu), with Bader's analysis of the density", "program": "our DFT code", "known_error": "In our tests on ten compounds of lanthanides with 4f in the core, our DFT code's charge on the lanthanide was 0.03 to 0.08 e higher than VASP's, and no other element's differed by more."}, "notes": ["Sites are numbered by element in the order of the structure's list, and are given only where an element's atoms differ by 0.05 e or more.", "A Bader charge is not an oxidation state: in a salt it's usually smaller, and in an alloy it also counts how the atoms share the space.", "Our own script averages the atoms' charges, and gives any maximum of the density on a bond between two like atoms of a non-metal or metalloid to those atoms.", "The remaining notes are on the crystal's structure and ground state.", "Er is calculated as trivalent, with its 4f electrons held in the core, so their moment and levels are left out. Its PAW file is pslibrary's, regenerated with an added f projector that was set by agreement with VASP.", "In our tests on ten oxides and oxychlorides of divalent Cu, the gap in r²SCAN with a U missed measured ones by 0.4 eV on average, and was from 1.0 too narrow to 0.4 too wide.", "r²SCAN+U can choose the wrong magnetic order, or give one to a crystal that really has none."], "structure": {"cell": {"a": 10.737, "b": 3.444, "c": 12.382}, "sites": [["Er", "4a", 0.0428, 0.2199, 0], ["Er", "4a", 0.2075, 0.2198, 0.3295], ["Cu", "4a", 0.011, 0.3411, 0.7168], ["Cu", "4a", 0.2385, 0.1546, 0.6133], ["O", "4a", 0.0718, 0.2788, 0.5663], ["O", "4a", 0.0759, 0.7257, 0.3562], ["O", "4a", 0.1248, 0.3254, 0.1648], ["O", "4a", 0.1744, 0.7216, 0.974], ["O", "4a", 0.1777, 0.2161, 0.7641]], "relaxed_in": "r²SCAN+U (U = 3 eV on Cu)", "starting_structure": "a measured one from the Crystallography Open Database"}, "values": {"mean_charges_e": {"Er": 2.2, "Cu": 1.12, "O": -1.33}, "charges_of_unlike_sites_e": {"O1": -1.3, "O2": -1.38, "O3": -1.29, "O4": -1.38, "O5": -1.3}, "mean_basin_volumes_Å3": {"Er": 12.7, "Cu": 11.1, "O": 13.4}}, "ground_state": {"method": "r²SCAN+U", "program": "our DFT code", "energy_above_hull_meV_per_atom": 19, "magnetic_order_without_4f_moments": "antiferromagnetic"}, "run_times": {"this_property": ["Our DFT code, r²SCAN+U single point with Bader charges (36 atoms, 108 k-points, spin-polarised): 2.9 min on 16 vCPUs (AMD EPYC)."]}}